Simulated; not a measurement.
{"material": "P4/mmm Ba₂Nb₅O₉(001) on Fm-3m YSe(100)", "family": "joints between two conductors", "design": {"substrate": "YSe", "film": "Ba2Nb5O9", "fit": 1}, "method": "One abrupt interface between two stoichiometric slabs in vacuum, at 0 K, with the film strained to the substrate. Indices are on the axes of each space group's standard setting. Each crystal was relaxed beforehand in r²SCAN+rVV10 in VASP. The learned potential PET-MAD ranked its faces and endings, and with D3 chose the arrangement, and but for magnetic metals and some other magnets set the film's thinning and inner displacements and each slab's far face, which DFT holds as they are. r²SCAN+rVV10 in our DFT code (PAW, 480 eV, dipole correction) relaxed up to 6 Å on each side of the interface, and the same atoms of each slab alone, for up to three pairs of endings. The values are those of the pair with the highest work of separation less the cost of its two cuts, which is the potential's less what the bare slabs gain in DFT.", "check_against_measurements": {"summary": "The works were compared with published values for 30 pairs. The 6 pairs of solid elements, whose values rest on estimated surface energies, were 0.27 J/m² off (root mean square), but the 24 of a metal on a carbide, nitride or boride, mostly measured as liquid drops and then raised by 28% (the median by which the solid metals' calculated surface energies exceed their liquids' measured surface tensions), were 1.3 J/m² too high on average, and their differences hardly beat predicting none (1.15 against 1.26 J/m²). The work functions of 41 faces, nearly all of elements, were 0.31 eV off, and 0.11 eV too low on average. Works between other compounds, and the distance, are unchecked. About a fifth of the library was added after this comparison: most of its magnets, ordered alloys and semimetals, every crystal of over 24 atoms, and those with Pr, Nd or a noble gas.", "properties": {"work of separation": {"bar": "missed, with an error in a change of 1.18 J/m², against a bar of 0.45 and 1.44 for predicting no change", "least_change_taken_as_resolved": "1.45 J/m²"}, "contact potential": {"bar": "missed, with an error in a change of 0.41 eV, against a bar of 0.30 and 0.82 for predicting no change", "least_change_taken_as_resolved": "0.45 eV"}}}, "warnings": ["Nothing tests how far the two crystals would react in time, or whether this interface could be grown. Other faces, endings or oxygen contents can give very different values."], "substrate": {"formula": "YSe", "space_group": "Fm-3m", "lattice_lengths_A": [5.742, 5.742, 5.742], "face": "(100)", "cells_in_the_ending": 1, "outer_planes_before_relaxing": "YSe, YSe at 2.9 Å", "on_the_relaxed_bare_face": "each element's outermost atom lies at a depth of 0.0 Å for Se and 0.4 Å for Y", "bare_work_function_eV": 2.65}, "film": {"formula": "Ba2Nb5O9", "space_group": "P4/mmm", "lattice_lengths_A": [4.168, 4.168, 12.203], "face": "(001)", "cells_in_the_ending": 1, "outer_planes_before_relaxing": "NbO₂, Nb₂O at 2.1 Å", "on_the_relaxed_bare_face": "each element's outermost atom lies at a depth of 0.0 Å for O, 0.1 Å for Nb and 6.2 Å for Ba", "note": "The lattice lengths are the unstrained crystal's, and the bare levels the strained film's.", "bare_work_function_eV": 2.77}, "fit": "1 cell of Ba₂Nb₅O₉(001) on 1 of YSe(100), with [010] along [011], in 16.5 Å² and 26 atoms; the film is strained by −2.6% and −2.6% in the plane and +1.9% along its normal", "values": {"work_of_separation_J_per_m2": 1.71, "shortest_distance_across_A": 2.42, "contact_potential_eV": 0.12}, "standard_errors": {}, "definitions": {"work_of_separation_J_per_m2": "The energy to part the interface into two relaxed slabs, with the film still strained.", "shortest_distance_across_A": "The shortest distance between an atom of the substrate and one of the film.", "contact_potential_eV": "The film's work function less the substrate's, on the bare faces that join."}, "search": ["the learned potential PET-MAD, with D3's dispersion, relaxed 32 placings of 2 pairs of endings, and has a work of separation of 1.91 J/m² for this one", "YSe ends, before relaxing and in one cell of its face, in YSe, YSe at 2.9 Å", "Ba₂Nb₅O₉ ends, before relaxing and in one cell of its face, in NbO₂, Nb₂O at 2.1 Å"], "other_endings": ["in the same DFT with Ba₂Nb₅O₉ ending in BaO, NbO₂ at 2.1 Å, which ranks 0.69 J/m² behind: contact potential −0.40 eV and work of separation 1.02 J/m², with a bare work function of 2.25 eV for Ba₂Nb₅O₉ and O–Y nearest across (its joined cell's furthest atom, of Ba, moved 0.30 Å)"], "bonding": "shortest distance across 2.42 Å (O–Y, the film's atom first); contacts within 1.17 times their covalent radii and 0.7 Å of both atoms' shortest: O–Y 24.3 per nm² at 2.42 Å, Nb–Se 6.1 per nm² at 2.71 Å", "structure": {"cell_A": [[4.06, 0.0, 0.0], [0.0, 4.06, 0.0], [0.0, 0.0, 38.4]], "symbols": "Y Se Y Se Y Se Y Se Y Se Ba O Nb O O O Ba O O Nb Nb Nb O Nb O O", "substrate_atoms": 10, "positions_from_the_learned_potential_A": [[4.06, 4.06, 7.29], [2.03, 2.03, 6.89], [2.03, 2.02, 9.87], [4.06, 4.06, 10.01], [0.0, 0.0, 12.8], [2.03, 2.03, 12.8], [2.03, 2.03, 15.6], [0.0, 0.0, 15.75], [4.05, 4.06, 19.72], [2.02, 2.02, 18.5], [4.06, 4.05, 31.44], [2.02, 2.02, 31.51], [2.02, 2.02, 29.49], [2.02, 4.05, 29.51], [4.05, 2.02, 29.51], [2.02, 2.02, 27.49], [4.05, 4.05, 27.35], [2.02, 4.05, 25.4], [4.05, 2.02, 25.4], [2.02, 2.02, 25.27], [2.02, 4.05, 23.29], [4.05, 2.02, 23.29], [4.05, 4.06, 23.03], [2.02, 2.03, 21.27], [2.02, 4.06, 21.05], [4.05, 2.03, 21.04]], "relaxed_positions_A": [[4.06, 4.06, 7.29], [2.03, 2.03, 6.89], [2.03, 2.02, 9.87], [4.06, 4.06, 10.01], [0.0, 0.0, 12.8], [2.03, 2.03, 12.8], [2.03, 2.03, 15.58], [-0.0, -0.0, 15.79], [4.05, 4.06, 19.68], [2.03, 2.03, 18.48], [4.06, 4.06, 31.35], [2.02, 2.02, 31.42], [2.02, 2.03, 29.4], [2.03, 4.06, 29.43], [4.05, 2.03, 29.43], [2.02, 2.03, 27.41], [4.05, 4.06, 27.26], [2.02, 4.06, 25.33], [4.05, 2.03, 25.33], [2.02, 2.03, 25.19], [2.02, 4.06, 23.22], [4.05, 2.03, 23.22], [4.05, 4.06, 23.01], [2.02, 2.03, 21.19], [2.02, 4.06, 21.0], [4.05, 2.03, 21.0]], "largest_force_eV_per_A": 0.014}, "run_times": ["structure search with the learned potential PET-MAD and D3 (26 atoms): 147 s on 16 vCPUs (AMD EPYC).", "r²SCAN+rVV10 relaxation of a slab in our DFT code, 3 runs (16 to 26 atoms): 75 to 259 s each on 16 vCPUs (AMD EPYC, Intel Xeon).", "r²SCAN+rVV10 single point of a slab in our DFT code, 3 runs (16 to 26 atoms): 27 to 104 s each on 16 vCPUs (AMD EPYC, Intel Xeon).", "r²SCAN+rVV10 relaxation of a slab in our DFT code, 2 runs (10 to 26 atoms): 23 to 54 s each on 16 vCPUs (AMD EPYC).", "r²SCAN+rVV10 single point of a slab in our DFT code, 2 runs (10 to 26 atoms): 8 to 35 s each on 16 vCPUs (AMD EPYC)."]}